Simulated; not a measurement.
{"formula": "CsNa2CrH6", "space_group": "Pnnm", "property": "band gap", "method": {"name": "HSE06, without phonons or spin–orbit coupling", "program": "dft", "known_error": "In our tests on 44 magnetic insulators of 3d metals, HSE06 missed the measured gap, mostly an edge of absorption, by 0.7 eV on average, and was usually too wide."}, "notes": ["Whether the gap is direct is judged in the zone of the magnetic cell, which is twice as large as the crystal's primitive cell and folds its bands.", "HSE06 can open a false gap in a magnetic chalcogenide, pnictide or intermetallic compound of V, Cr, Fe, Co or Ni that is really a metal, or make a real gap far too wide: in one of our tests three times the measured one.", "Excitations within a partly filled d shell can absorb light far below this gap.", "The remaining notes are on the crystal's structure and ground state.", "r²SCAN can choose the wrong magnetic order, or give one to a crystal that really has none."], "values": {"band_gap_eV": 4.02, "gap_type": "direct", "least_direct_gap_eV": 4.02}, "structure": {"cell": {"a": 5.773, "b": 8.35, "c": 5.886}, "sites": [["Cs", "2a", 0, 0, 0], ["Na", "4g", 0.4261, 0.2796, 0], ["Cr", "2c", 0, 0.5, 0], ["H", "4g", 0.287, 0.5535, 0], ["H", "8h", 0.0729, 0.357, 0.2044]], "relaxed_in": "r²SCAN", "starting_structure": "a calculated one from the Alexandria database"}, "ground_state": {"method": "r²SCAN", "program": "dft", "energy_above_hull_meV_per_atom": 35, "band_gap_eV": 2.82, "magnetic_order": "antiferromagnetic"}, "run_times": {"this_property": ["HSE06 single point with band energies (40 atoms, 3×3×3 k-mesh, bands at 8 k-points, spin-polarised): 58 s on 32 vCPUs (Intel Xeon)."]}}